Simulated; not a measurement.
{"formula": "Sr8Zn2Ga", "space_group": "C2/m", "property": "Bader charges", "method": {"name": "r²SCAN, with Bader's analysis of the density", "program": "our DFT code", "known_error": "In our tests on over 100 crystals, our DFT code's and VASP's mean charges of an element differed by 0.01 e in the median, and by about 0.3 e at most, in perchlorates, where our DFT code's match a calculation with all the electrons."}, "notes": ["Sites are numbered by element in the order of the structure's list, and are given only where an element's atoms differ by 0.05 e or more.", "A Bader charge is not an oxidation state: in a salt it's usually smaller, and in an alloy it also counts how the atoms share the space.", "Our own script averages the atoms' charges, and gives any maximum of the density on a bond between two like atoms of a non-metal or metalloid to those atoms.", "The remaining notes are on the crystal's structure and ground state.", "r²SCAN can give a metal moments that are too large, or that the real one lacks, and can choose the wrong order."], "caution": "Some of these results are doubtful; see the notes after them.", "values": {"mean_charges_e": null}, "structure": {"cell": {"a": 20.482, "b": 5.702, "c": 7.814, "beta": 106.42}, "sites": [["Sr", "4i", 0.0909, 0, 0.4353], ["Sr", "4i", 0.1661, 0, 0.9698], ["Sr", "4i", 0.292, 0, 0.6742], ["Sr", "4i", 0.4647, 0, 0.1977], ["Zn", "4i", 0.3137, 0, 0.2821], ["Ga", "2a", 0, 0, 0]], "relaxed_in": "r²SCAN", "starting_structure": "a calculated one from the Alexandria database"}, "ground_state": {"method": "r²SCAN", "program": "our DFT code", "energy_above_hull_meV_per_atom": 50, "magnetic_order": "ferromagnetic"}, "notes_on_the_results": {"notes": ["A run for this analysis departs from the ground state's: a moment differs by 0.31 μB. So one of the two isn't converged, or they are in different states. For that reason its figures, which follow, don't count as the crystal's values.", "Bader charges, in e, as each element's mean: Sr +1.01, Zn −2.61 and Ga −2.90.", "Where an element's atoms differ, their charges by site are: Sr1 +0.93, Sr2 +1.11, Sr3 +0.98 and Sr4 +1.05.", "The atoms' regions have mean volumes, in Å³, of: Sr 29.5, Zn 65.2 and Ga 71.0."]}, "run_times": {"this_property": ["Our DFT code, r²SCAN single point with Bader charges, 2 runs (11 atoms, 200 k-points, spin-polarised): 4.3 to 4.7 min each on 16 vCPUs (AMD EPYC)."]}}